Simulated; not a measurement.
{"title": "Diffusion of Sn through Ni₂Al₃, by Ni vacancies", "series": ["Guests in Ni₂Al₃, on the Ni site", "Sn in intermetallic compounds, on a host atom's site"], "method": "Plane-wave PAW DFT in our DFT code, in a neutral periodic cell of the ideal crystal, of fixed size, at 0 K, with no zero-point energy or spin–orbit coupling. The learned potential PET-MAD-S 1.6 proposed starting structures, and gives none of the values. r²SCAN relaxed them with quicker settings: a 2×2×2 k-mesh, a smearing of 0.2 eV, coarser grids, larger cores for a host's late metals, and plane waves that fade out around 390 eV. r²SCAN's energies are single points at those structures, on a 6×6×6 mesh (interpolated from a coarser one) with that cutoff at 510 eV and a search for lower electronic and magnetic states, and are extrapolated from a smearing of 0.1 eV to none. PBEsol, RPBE and optB86b-vdW gave single points on the coarse mesh, with spin only where r²SCAN has moments and with those structures stretched to each one's own lattice, and take r²SCAN's correction for the mesh.", "search": "The potential found 35 forms and tried 107 paths between them. r²SCAN then made 17 relaxations, screened the saddles that could matter by single points, and made 3 climbing-image elastic bands, from bent starts. No saddle's vibrations were calculated. The search allows one vacancy, within 5.8 Å of the guest, and at most one host atom on a wrong site, so it leaves out clusters of vacancies. This is diffusion through the perfect lattice, while in a real film grain boundaries are often much faster.", "definitions": "The migration barrier is the highest saddle of the lowest path found on which the guest can travel without end, over the defect's lowest form. The pair has to travel as a whole, so the vacancy must also get round the guest, or leave it and come back. A binding energy is positive where the two attract. The activation energies are the highest saddle over the lone guest on its site, with and without the cost of making the vacancy, and hold at low temperature while few guests are paired. But where a vacancy costs less than the binding energy, most guests on these sites are paired in equilibrium, so the one with equilibrium vacancies counts from the pair, and equals the migration barrier. Clusters aren't allowed for. A guest that prefers another sort of site has to pay that difference too. A removed host atom goes to a reservoir at either of two limits. Each is where the host meets that pure element (face-centred cubic Ni; face-centred cubic Al) or, if that comes first, where the other element's vacancies cost nothing. Each method has its own limits, which are named as in r²SCAN. These are outer bounds, which ignore antisites, the host's other compounds and any that the guest would form. A relaxation volume is by how much the defect would swell the crystal at a fixed shape (which the bulk modulus also assumes), and directions are on the conventional cell's three axes.", "known_errors": "Against measurements, the main method's activation energies with equilibrium vacancies, taken at a pure element's chemical potential or midway between the two and not at these records' narrower limits, were 51% off on average (2.25 eV, and at worst 101% too high, for Mo in MoSi₂) for 10 cases in TiC, ZrC, NbC, NiAl, MoSi₂, TiSi₂, CoSi₂ and TiN, and 9 were too high. That misses our mark for the values. The other functionals erred alike. The cell's size and the search's limits explain a part. The rest, which wasn't tested, is probably that real samples are off stoichiometry, and diffuse by clusters of defects or along boundaries. So diffusion in a real film may be many decades faster. The barrier wasn't checked apart from the other terms. In tests, a final mesh 1.6 times as dense moved 9 barriers by 0.01 eV on average (0.4% of their size, and 0.03 eV at most), and 21 vacancies' formation energies by 0.03 eV on average (1.4% of their size, and 0.13 eV at most). Cells of twice the size moved 14 barriers by 0.09 eV on average (3.0% of their size, and 0.39 eV at most), and 12 vacancies' formation energies by 0.07 eV on average (2.3% of their size, and 0.29 eV at most). VASP in our DFT code's place moved 7 barriers by 0.01 eV on average (0.3% of their size, and 0.02 eV at most), and 4 vacancies' formation energies by 0.01 eV on average (0.3% of their size, and 0.02 eV at most). The search can miss a lower path or form. Of 53 routes that a test searched again, twice as hard and with other potentials, 4 ended with a saddle or a resting form over 0.1 eV lower, and 2 with one that much higher, by up to 23% of the barrier. Binding energies are less sure in proportion. The denser mesh moved 7 of them by 0.03 eV on average (9% of their size, and 0.06 eV at most), and the larger cells moved 10 by 0.04 eV (10%, and 0.14 eV at most).", "doubts": ["Some of these results are doubtful; see the notes after them."], "host": {"name": "Ni₂Al₃", "structure": "Ni₂Al₃ type", "space_group": "P-3m1 (164)", "r²SCAN lattice constants, Å": [4.005, 4.005, 4.869], "r²SCAN bulk modulus, GPa": 145, "supercell": "90 sites, at least 11.96 Å from their images", "formation energy, eV per atom": {"r²SCAN": -0.64, "PBEsol": -0.62, "RPBE": -0.6, "optB86b-vdW": -0.62}, "r²SCAN mean Bader charges, e": {"Ni": -2.75, "Al": 1.83}, "r²SCAN chemical potentials, in eV from the pure elements'": {"Ni-rich": {"Ni": 0.0, "Al": -1.06}, "Al-rich": {"Ni": -1.6, "Al": 0.0}}}, "values": {"migration barrier, eV": {"r²SCAN": 2.73, "PBEsol": 2.6, "RPBE": 2.39, "optB86b-vdW": 2.48}, "vacancy's formation energy, eV": {"against pure Ni": {"r²SCAN": 2.1, "PBEsol": 2.05, "RPBE": 1.93, "optB86b-vdW": 1.96}, "Ni-rich": {"r²SCAN": 2.1, "PBEsol": 2.05, "RPBE": 1.93, "optB86b-vdW": 1.96}, "Al-rich": {"r²SCAN": 0.5, "PBEsol": 0.5, "RPBE": 0.44, "optB86b-vdW": 0.42}}, "activation energy with equilibrium vacancies, eV": {"Ni-rich": {"PBEsol": 3.46, "RPBE": 3.12, "optB86b-vdW": 3.24}, "Al-rich": {"r²SCAN": 2.73, "PBEsol": 2.6, "RPBE": 2.39, "optB86b-vdW": 2.48}}, "r²SCAN binding energy of a pair 5.77 Å apart, partly with the quicker settings, eV": -0.03, "the path's highest hop that moves the guest": {"in which": "the guest moves 2.52 Å, an atom of Al moves 2.28 Å and an atom of Al moves 2.28 Å", "its top over the lowest pair, eV": {"r²SCAN": 2.04, "PBEsol": 1.97, "RPBE": 1.79, "optB86b-vdW": 1.93}}, "directions": "That barrier is for travel within the (0 0 1) plane or any equivalent. A vacancy that goes further than 5.8 Å from the guest wasn't tried, and might open more directions at that barrier.", "migration barrier in all three dimensions (an upper bound), eV": {"r²SCAN": 3.08, "PBEsol": 2.86, "RPBE": 2.7, "optB86b-vdW": 2.8}}, "rates": {"about": "Each is log₁₀ of a rate in s⁻¹, as ν exp(−E/kT) with that functional's energy. ν is 5.6 THz, the frequency in a sine-shaped well of the limiting hop's r²SCAN height, length and mass. That leaves out the entropy and the number of equivalent hops, which can add two or more decades, and an error of 0.1 eV is 0.75 decades at 400 °C.", "one pair's passages over the highest saddle": {"100 °C": {"r²SCAN": -24.2, "PBEsol": -22.3, "RPBE": -19.5, "optB86b-vdW": -20.7}, "400 °C": {"r²SCAN": -7.7, "PBEsol": -6.7, "RPBE": -5.1, "optB86b-vdW": -5.8}, "800 °C": {"r²SCAN": -0.1, "PBEsol": 0.6, "RPBE": 1.5, "optB86b-vdW": 1.1}}}, "the lowest form, in r²SCAN": {"form": "The guest is on a site of Al, 0.4 Å from its centre. Empty or shared site: Ni (2.0 Å from the guest). An atom of Al (2.7 Å from the guest) stands on a site of Ni.", "guest's nearest atoms' distances, Å": {"Ni": [2.68, 2.68, 2.68], "Al": [2.73, 2.74, 2.74, 2.74, 3.19, 3.19, 3.19]}, "guest's moment, μB": 0.0, "relaxation volume, Å³": 11.2, "atoms around the guest (x y z from it, Å)": "Ni -1.95 -1.12 1.45; Ni 1.95 -1.12 1.45; Ni 0.00 2.25 1.45; Al 0.00 0.00 2.73; Al -2.19 -1.27 -1.04; Al 2.19 -1.27 -1.04; Al 0.00 2.53 -1.04; Al 0.00 -2.46 2.03; Al -2.13 1.23 2.02; Al 2.13 1.23 2.03"}, "the highest saddle, in r²SCAN": {"on a hop in which": "an atom of Ni moves 2.68 Å", "that atom's nearest atoms' distances, Å": {"Al": [2.22, 2.22, 2.3, 2.35], "Sn": [2.72]}, "guest's nearest atoms' distances, Å": {"Ni": [2.67, 2.72, 2.73, 2.74], "Al": [2.77, 2.78, 2.78, 2.78, 3.21, 3.22, 3.29]}, "guest's moment, μB": 0.0, "relaxation volume, Å³": 17.4, "atoms around the guest (x y z from it, Å)": "Ni -1.87 -1.08 1.57; Ni -0.96 -0.55 -2.48; Ni 2.02 -1.08 1.50; Ni 0.07 2.29 1.49; Al -2.30 -1.33 -0.79; Al 0.08 0.05 2.77; Al 2.30 -1.23 -0.96; Al 0.08 2.61 -0.96; Al 0.09 -2.42 2.12; Al -2.05 1.29 2.12; Al 2.21 1.28 2.08"}, "path": {"about": "Energies here are r²SCAN's with the quicker settings, over form A, which is the lowest with the final ones. These hops can be repeated without end, and each round advances the guest by 2.0 Å along [1 0 0] on average.", "forms": {"A": {"energy, eV": 0.0, "form": "The guest is on a site of Al, 0.4 Å from its centre. Empty or shared site: Ni (2.0 Å from the guest). An atom of Al (2.7 Å from the guest) stands on a site of Ni."}, "B": {"energy, eV": 0.79, "form": "The guest is on a site of Al, 0.18 Å from its centre. Empty or shared site: Ni (4.3 Å from the guest). An atom of Al (2.6 Å from the guest) stands on a site of Ni."}}, "hops": [{"from": "A", "to": "B", "in which": "an atom of Ni moves 2.68 Å", "top, eV": 2.72}, {"from": "B", "to": "B", "in which": "the guest moves 2.52 Å, an atom of Al moves 2.28 Å and an atom of Al moves 2.28 Å", "top, eV": 2.02}, {"from": "B", "to": "A", "in which": "an atom of Ni moves 2.68 Å", "top, eV": 2.72}]}, "notes_on_the_results": {"doubts": ["A host atom's hop limits the path, and atoms can take wrong sites well under its top. Cycles with two host atoms on wrong sites weren't tried, so the barrier is an upper bound.", "The host's atoms are arranged otherwise in the lowest pair than round the lone vacancy. The other methods take r²SCAN's choice for each, which may itself make their binding energies differ."]}, "run_times": ["r²SCAN relaxation of the perfect supercell, in our DFT code (90 atoms): 26 s on 16 vCPUs (AMD EPYC).", "r²SCAN single points at the full cutoff, on the fine mesh with a search for lower electronic states, and on the coarse mesh, in our DFT code, 7 runs (89 to 90 atoms): 24 to 33 s each on one H100.", "single points in PBEsol, RPBE, optB86b-vdW, in our DFT code, 4 runs (89 to 90 atoms): 9 to 19 s each on one H100.", "relaxations of a reference crystal or molecule in each functional, in our DFT code, 8 runs (1 to 5 atoms): 6 to 34 s each on 8 vCPUs (AMD EPYC, Intel Xeon).", "a search for forms and paths with the learned potential PET-MAD-S 1.6, which only proposes structures (89 atoms): 1,294 s on 8 vCPUs (AMD EPYC).", "a stretch of the search for the lowest path, which is many r²SCAN relaxations and elastic bands, in our DFT code (89 atoms): 126 s on one H100.", "a search for single sites' forms with the learned potential PET-MAD-S 1.6, which only proposes structures, 2 runs (89 to 90 atoms): 87 to 301 s each on 4 vCPUs (AMD EPYC).", "r²SCAN relaxations of one site, in our DFT code, 2 runs (89 to 90 atoms): 37 to 50 s each on 8 vCPUs (AMD EPYC, Intel Xeon 6975P-C)."]}